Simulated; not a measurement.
{"formula": "Ba2In2O5", "space_group": "Ima2", "property": "Bader charges", "method": {"name": "r²SCAN, with Bader's analysis of the density", "program": "our DFT code", "known_error": "In our tests on over 100 crystals, our DFT code's and VASP's mean charges of an element differed by 0.01 e in the median, and by about 0.3 e at most, in perchlorates, where our DFT code's match a calculation with all the electrons."}, "notes": ["Sites are numbered by element in the order of the structure's list, and are given only where an element's atoms differ by 0.05 e or more.", "A Bader charge is not an oxidation state: in a salt it's usually smaller, and in an alloy it also counts how the atoms share the space.", "Our own script averages the atoms' charges, and gives any maximum of the density on a bond between two like atoms of a non-metal or metalloid to those atoms.", "The remaining notes are on the crystal's structure and ground state.", "The gap of an oxide of Zn, Cd, In or tetravalent Sn in r²SCAN is often half the real one."], "caution": "The crystal's structure or ground state is in some doubt; see the notes after the results.", "values": {"mean_charges_e": {"Ba": 1.56, "In": 1.84, "O": -1.36}, "charges_of_unlike_sites_e": {"In1": 1.93, "In2": 1.76}, "mean_basin_volumes_Å3": {"Ba": 23.7, "In": 14.2, "O": 15.5}}, "structure": {"cell": {"a": 16.709, "b": 6.135, "c": 5.983}, "sites": [["Ba", "8c", 0.1089, 0.0152, 0], ["In", "4a", 0, 0, 0.4952], ["In", "4b", 0.25, 0.5632, 0.0263], ["O", "4b", 0.25, 0.6332, 0.3686], ["O", "8c", 0.008, 0.7459, 0.2488], ["O", "8c", 0.1371, 0.0537, 0.4741]], "relaxed_in": "r²SCAN", "starting_structure": "a calculated one from the Materials Project"}, "ground_state": {"method": "r²SCAN", "program": "our DFT code", "energy_above_hull_meV_per_atom": 1, "magnetic_order": "none"}, "notes_on_the_results": {"notes": ["The remaining notes are on the crystal's structure and ground state.", "Learned potentials relaxed some other structures of this formula and put them higher, and DFT didn't calculate them, so one may still be lower."]}, "run_times": {"this_property": ["Our DFT code, r²SCAN single point with Bader charges (18 atoms, 144 k-points): 26 s on 4 vCPUs (AMD EPYC)."]}}